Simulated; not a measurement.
{"formula": "BaCu2Ga", "space_group": "P6_3/mmc", "property": "electric field gradients and quadrupole couplings", "method": {"name": "r²SCAN", "program": "dft", "known_error": "In our tests on 74 crystals, 83 quadrupole couplings of various elements lay typically 10% from the measured ones, and within 25% four times in five, though small ones can be far off."}, "notes": ["The gradients are for atoms at rest. Vzz is the tensor's principal value of largest size. A coupling is the size of eQVzz/h, for the isotope's tabulated quadrupole moment Q (Stone, IAEA, INDC(NDS)-0833, 2021)."], "caution": "Some of these results are doubtful; see the notes after them.", "values": {"sites": {"Ba": {"Vzz_1e21_V_per_m2": -17.9, "asymmetry": 0.0, "isotope": "137Ba", "quadrupole_coupling_size_MHz": 102, "highest_NQR_line_MHz": 51.2}, "Cu": {"Vzz_1e21_V_per_m2": 6.31, "asymmetry": 0.0, "Vzz_axis": "along c", "isotope": "63Cu", "quadrupole_coupling_size_MHz": 33.6, "highest_NQR_line_MHz": 16.8}, "Ga": {"Vzz_1e21_V_per_m2": 8.27, "asymmetry": 0.0, "isotope": "69Ga", "quadrupole_coupling_size_MHz": 34.2, "highest_NQR_line_MHz": 17.1}}}, "structure": {"cell": {"a": 4.27, "c": 11.376}, "sites": [["Ba", "2c", "1/3", "2/3", 0.25], ["Cu", "4f", "1/3", "2/3", 0.5282], ["Ga", "2a", 0, 0, 0]], "relaxed_in": "r²SCAN", "starting_structure": "a calculated one from the Alexandria database"}, "ground_state": {"method": "r²SCAN", "program": "dft", "energy_above_hull_meV_per_atom": 4, "magnetic_order": "none"}, "notes_on_the_results": {"notes": ["By Löwdin's projections, Cu's d orbitals hold 9.74 electrons, and dxy + dx²−y² − (dxz + dyz)/2 − dz² is −0.05, with z along the axis of Vzz. These counts move charge from anions to cations, so they compare only between sites with like neighbours, and to about 0.03 electron. A positive imbalance makes Vzz more positive, but uneven p orbitals, which aren't counted, often outweigh it.", "At Ba and Ga, a coarser mesh of k-points may change the gradient by up to a quarter, or by 0.04 × 10²¹ V/m² where it is small."]}, "run_times": {"this_property": ["r²SCAN single point with electric field gradients (8 atoms, 2,888 k-points): 18 s on 16 vCPUs (AMD EPYC).", "r²SCAN single point with electric field gradients (8 atoms, 1,350 k-points): 25 s on 4 vCPUs (AMD EPYC).", "r²SCAN single point (8 atoms, 720 k-points): 21 s on 4 vCPUs (AMD EPYC).", "Together these used 7.9 vCPU-minutes."]}}